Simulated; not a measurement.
{"formula": "Na4Cu3FeO8", "space_group": "R-3m", "property": "relaxed structure and formation energy", "method": {"name": "r²SCAN+U (U = 3 eV on Cu and 2.5 eV on Fe)", "program": "dft", "known_error": "On oxides, oxysalts and halides of mono- and divalent Cu in our tests, each left out of the fit of its elements' energies, it missed measured formation enthalpies by 0.02 eV per atom on average. Its competing phases and elements may have used any of our builds. Put on one zero, their energies agreed within 0.13 meV per atom in nine of ten, but about one magnetic run in fifty ended in another state."}, "notes": ["A learned potential took the relaxation's first steps, and DFT finished it. No distortion of lower symmetry was looked for, except any that an order of spins or orbitals brings, so the crystal may be unstable against one.", "The hull is built from a list of measured and predicted phases of these elements, in the same method. Most of those were relaxed by a learned potential and then loosely by DFT, which in a few left the potential's cell as it was.", "The energies of the metals with a U, and of O₂, F₂ and Cl₂, each have a shift that is fitted to measured formation enthalpies.", "A label such as Na1 counts that element's sites, in the structure's order.", "The formation energy is relative to bcc Na, Cu's fitted energy, Fe's fitted energy and O₂'s fitted energy.", "Our list of phases has no other structure of this formula, so none was compared.", "In our tests on ten oxides and oxychlorides of divalent Cu, the gap in r²SCAN with a U missed measured ones by 0.4 eV on average, and was from 1.0 too narrow to 0.4 too wide.", "r²SCAN+U can choose the wrong magnetic order, or give one to a crystal that really has none.", "Where Cu is beyond divalent, the gap and the moments can be false: r²SCAN with a U gave both to LaCuO₃, whose films are paramagnetic metals (Wang et al., arXiv:2504.07369, 2025)."], "structure": {"cell": {"a": 5.972, "c": 15.833}, "sites": [["Na", "3a", 0, 0, 0], ["Na", "9e", 0.5, 0, 0], ["Cu", "9d", 0.5, 0, 0.5], ["Fe", "3b", 0, 0, 0.5], ["O", "6c", 0, 0, 0.2328], ["O", "18h", 0.1675, 0.8325, 0.5679]], "relaxed_in": "r²SCAN+U (U = 3 eV on Cu and 2.5 eV on Fe)", "before_relaxation": {"source": "a calculated one, made by putting other elements into a structure from the Materials Project or the Crystallography Open Database and relaxing it with the learned potential PET-OMat", "space_group": "R-3m", "cell": {"a": 6.078, "c": 16}, "sites": [["Na", "3a", 0, 0, 0], ["Na", "9e", 0.5, 0, 0], ["Cu", "9d", 0.5, 0, 0.5], ["Fe", "3b", 0, 0, 0.5], ["O", "6c", 0, 0, 0.2321], ["O", "18h", 0.1666, 0.8334, 0.5669]]}}, "values": {"formation_energy_eV_per_atom": -1.272, "energy_above_hull_meV_per_atom": 35, "band_gap_eV": 0.79, "density_g_per_cm3": 4.75, "volume_Å3_per_atom": 10.19, "magnetic_order": "antiferromagnetic", "kind_of_order_is_decided_in_this_method": true, "net_moment_μB_per_formula_unit": 0.0, "dimensions_of_bonding": 3, "is_polar": false, "nearest_neighbours_Å": {"Cu–O": 2.02, "Fe–O": 2.04, "Na–O": 2.32}, "neighbours": {"Na1": "6 O at 2.32 Å [NaO₆ octahedron, angles 80 to 100°]", "Na2": "6 O (4 at 2.33 and 2 at 2.35 Å) [NaO₆ octahedron, angles 79 to 101°]", "Cu": "6 O (2 at 2.02 and 4 at 2.03 Å) [CuO₆ octahedron, angles 85 to 95°]", "Fe": "6 O at 2.04 Å [FeO₆ octahedron, angles 85 to 95°]", "O1": "3 Cu at 2.02 Å and 3 Na at 2.35 Å", "O2": "2 Cu at 2.03 Å, 1 Fe at 2.04 Å and 3 Na (1 at 2.32 and 2 at 2.33 Å)"}, "shortest_distances_of_other_pairs_Å": {"Na–Na": 2.99, "Cu–Cu": 2.99, "Cu–Fe": 2.99, "Na–Cu": 3.15, "Na–Fe": 3.15}, "lowest_mixture_of_other_formulas": [{"formula": "NaCuO2", "space_group": "C2/m", "share_of_atoms": 0.75, "formation_energy_eV_per_atom": -1.143, "structure_is_from": "the Materials Project"}, {"formula": "NaFeO2", "space_group": "R-3m", "share_of_atoms": 0.25, "formation_energy_eV_per_atom": -1.797, "structure_is_from": "the Materials Project"}], "energy_above_that_mixture_meV_per_atom": 35}, "notes_on_the_results": {"notes": ["Through its 6 O, Na1 shares edges with 6 Na and 6 Cu, and corners with 6 Fe. Through its 6 O, Na2 shares edges with 6 Na, 4 Cu and 2 Fe, and corners with 6 Cu. Through its 6 O, Cu shares edges with 6 Na, 4 Cu and 2 Fe, and corners with 6 Na. Through its 6 O, Fe shares edges with 6 Na and 6 Cu, and corners with 6 Na.", "Occupations of the d shells' natural orbitals, out of 1 for each spin, with U = 3 eV on Cu and 2.5 eV on Fe: Cu, majority 1.00 × 3, 0.99 × 2 and minority 1.00 × 2, 0.99, 0.57, 0.55; Fe, majority 1.00 × 3, 0.99 × 2 and minority 0.28 × 2, 0.08 × 3.", "Whether the band gap is direct is left open, since the calculated cell, of 32 atoms, is nearly 8 copies of a smaller one, whose bands it folds together."]}, "run_times": {"relaxation_and_ground_state": ["The learned potential PET-OMat, first guess at the structure, which DFT may not use (16 atoms): 7 s on 4 vCPUs (Intel Xeon).", "r²SCAN+U single point, 15 runs: from 11 s (16 atoms, 4×4×4 k-mesh, spin-polarised) to 4.1 min (32 atoms, 64 k-points, spin-polarised, light settings) on 4 vCPUs, summing to 9.7 min.", "r²SCAN+U single point, 4 runs (32 atoms, 64 k-points, spin-polarised, light settings): 5 to 17 s each on 16 vCPUs, summing to 47 s.", "r²SCAN+U search for the lowest filling of the orbitals (16 atoms, 16 k-points, spin-polarised, light settings): 82 s on 4 vCPUs (AMD EPYC).", "r²SCAN+U relaxation (16 atoms, 5×5×5 k-mesh, spin-polarised, 6 steps): 26 s on 4 vCPUs (AMD EPYC).", "r²SCAN+U single point (16 atoms, 4×4×4 k-mesh, spin-polarised): 40 s on 4 vCPUs (Intel Xeon 6975P-C).", "r²SCAN+U single point with band energies, 2 runs (32 atoms, 200 k-points, spin-polarised): 2.0 min (bands at 48 k-points) and 2.1 min (bands at 22 k-points) on 4 vCPUs (Intel Xeon).", "Together these used 78 vCPU-minutes."]}}